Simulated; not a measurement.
{"formula": "LuYO2(O2)", "space_group": "Cm", "property": "second-order optical susceptibility", "method": {"name": "r²SCAN perturbation theory to third order, for the electrons at low frequency with the ions held", "program": "The DFT code, with our own scripts for the figures over directions", "known_error": "In our tests on 17 crystals with gaps over 1.5 eV in r²SCAN, a main entry was typically 15% from the one measured with infrared light and at worst 3 times it, in NaNO₂, and small entries were far rougher."}, "notes": ["The response has local fields but no excitons, and keeps r²SCAN's own gap, which is about 4.5 eV on its k-mesh, though a mesh can miss the band edges.", "d is half of χ⁽²⁾, in Voigt's notation with x along a, y along b and z normal to both. Symmetry, and Kleinman's at low frequency, gives the entries that aren't listed, and all change sign in the inverted crystal.", "A powder's d is Kurtz and Perry's root mean square over orientations, which ignores phase matching. The largest d is a size, without its sign.", "Miller's ratio is the powder's d over the cube of the mean linear susceptibility.", "The remaining notes are on the crystal's structure and ground state.", "The gap in r²SCAN is typically 20 to 30% too narrow, by our tests."], "values": {"powder_d_pm_per_V": 0.76, "largest_d_with_pump_and_harmonic_polarised_alike_pm_per_V": 1.7, "light_polarised_for_that_d": "at θ = 56° from z and φ = 180° from x", "d_pm_per_V": {"d11": -0.98, "d31": 0.69, "d33": 0.61, "d13": -0.3, "d32": 0.08, "d12": 0.06}, "refractive_indices_for_light_polarised": {"along b": 1.925, "at θ = 27° from z and φ = 0° from x": 1.933, "at θ = 63° from z and φ = 180° from x": 2.078}, "miller_ratio_pm_per_V": 0.031}, "structure": {"cell": {"a": 6.77, "b": 3.65, "c": 6.103, "beta": 96.04}, "sites": [["Lu", "2a", 0, 0, 0], ["Y", "2a", 0.3635, 0, 0.457], ["O", "2a", 0.0346, 0, 0.3693], ["O", "2a", 0.327, 0, 0.0773], ["O", "2a", 0.5872, 0, 0.7842], ["O", "2a", 0.7745, 0, 0.6817]], "relaxed_in": "r²SCAN", "starting_structure": "a calculated one from the Alexandria database"}, "ground_state": {"method": "r²SCAN", "program": "dft", "energy_above_hull_meV_per_atom": 17, "magnetic_order": "none"}, "run_times": {"this_property": ["r²SCAN DFPT Raman tensors and χ⁽²⁾ with their ground state (6 atoms, 75 k-points, further k-points of its own for the field's response): 41 s on 16 vCPUs (AMD EPYC)."]}}